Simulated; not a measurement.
{"formula": "BaMgO2", "space_group": "Cmcm", "property": "point defect", "of": {"defect": "interstitial Ba"}, "method": {"name": "DD-RSH-CAM supercell at one k-point, with the atoms held where r²SCAN left them after a search in PBEsol, and corrected for its size", "program": "VASP 6.6.1, with our DFT code for the band gap and the permittivities, and pydefect 0.10.1 for the correction"}, "notes": ["Charges from +2 to 0 were calculated, in a supercell of 48 atoms whose images lie 10.0 Å apart. There, at one mean-value k-point, away from Γ, VASP relaxed eight defect structures with PBEsol, and then, with r²SCAN, the best at each charge that the defect held. A relaxation stops, often at its first step in the second functional, once it is predicted to gain under 4 meV more in the first or 8 meV in the second, and that gain is counted. One that runs out of steps may have up to 50 meV left. The size correction (after Kumagai and Oba) uses a static permittivity of 13 to 21 by axis.", "VASP then ran DD-RSH-CAM on four of the defect's structures and on the perfect cell, with the atoms held. Those are the states that were stable in r²SCAN or might become so, and the hybrid hasn't tested any other charge. The valence-band top is the perfect cell's highest level, moved by r²SCAN's step from its k-point to the true top, and the gap of 6.2 eV is DD-RSH-CAM's by our DFT code. DD-RSH-CAM's share of exact exchange falls from 100% at short range to 28% at long range, which is the inverse of the crystal's electronic permittivity, and is half way between at 0.4 Å.", "Only its likeliest places were calculated, so a lower one may have been missed. Only the nearest neighbours are listed, so longer bonds may be left out.", "In our tests on nine oxides of Zn, Cd or main-group metals, DD-RSH-CAM's gap was always wider than the measured one, by 0.7 eV on average. So this gap may be too wide, and levels may lie nearer one edge or both than is given.", "The remaining notes are on the crystal's structure and ground state.", "The gap in r²SCAN is typically 20 to 30% too narrow, by our tests."], "caution": "Some of these results are doubtful; see the notes after them.", "structure": {"cell": {"a": 3.484, "b": 12.075, "c": 5.985}, "sites": [["Ba", "4c", 0, 0.3717, 0.25], ["Mg", "4c", 0, 0.1039, 0.25], ["O", "4a", 0, 0, 0], ["O", "4c", 0, 0.6887, 0.25]], "relaxed_in": "r²SCAN", "starting_structure": "a calculated one from the Open Quantum Materials Database"}, "values": {"host_band_gap_eV": 6.24, "stable_charges": [2, 1, 0], "further_charges_may_be_stable": true, "transition_levels": [{"charges": "+2/+1", "above_valence_band_eV": 5.44, "below_conduction_band_eV": 0.8}, {"charges": "+1/0", "above_valence_band_eV": null, "below_conduction_band_eV": null}]}, "ground_state": {"method": "r²SCAN", "program": "our DFT code", "energy_above_hull_meV_per_atom": 72, "magnetic_order": "none"}, "notes_on_the_results": {"notes": ["A carrier that is widely spread in r²SCAN isn't shown to be localised in the hybrid. In so small a cell its exchange with itself and the size correction then make its level too deep, so that isn't settled.", "As the Fermi level rises through the gap, the defect's charge goes from +2 to +1, then 0. (+2/+1) lies 5.44 eV above the valence-band top and 0.80 eV below the conduction-band bottom. (+1/0) isn't settled, and came out 6.22 eV above the valence-band top and 0.01 eV below the conduction-band bottom. No negative state was found to be stable in the gap.", "Counting from the valence-band top, the study from r²SCAN's energies, in HSE06's gap of 4.7 eV, has (+2/+1) at 4.12 eV; (+1/0) not settled. That puts (+2/+1) 0.57 eV below HSE06's conduction-band bottom. That study's energy at a charge of +1 isn't plain r²SCAN's, whose self-interaction tends to spread a carrier. The trapped electron's energy is taken from its orbital, as calculated in the same structure without that carrier. Not all of that study's levels are settled.", "At a charge of +2, it has 3 O at 2.30 to 2.70 Å and 1 Mg at 2.79 Å, and one Mg atom has moved 1.6 Å away from it. At a charge of +1, with one unpaired electron and 62% of the atoms' spin on three Ba, it has 3 O at 2.33 to 2.65 Å and 1 Mg at 2.77 Å, and one Mg atom has moved 1.7 Å away from it. At a charge of 0, it has 3 O at 2.30 to 2.66 Å and 1 Mg at 2.61 Å, and one O atom has moved 0.7 Å away from it.", "With self-interaction taken out, the study in r²SCAN traps an electron 0.57 eV from the conduction-band bottom, at a charge of +1. Methods can differ by half an eV or more on such a carrier, even on one structure.", "No run was made at a negative charge, since the search stops where PBEsol shows no level of the defect's own for more electrons, so such a state isn't ruled out.", "The remaining notes are on the crystal's structure and ground state.", "The crystal's relaxation began in space group Pnma with 16 atoms in the primitive cell, and ended within 0.03 Å of the higher symmetry of space group Cmcm.", "Another structure of this formula, one from the Materials Project in space group P3_121, lies 17 meV per atom below the crystal."], "on_the_method": {"known_error": "This sort of defect wasn't checked systematically, but donors' levels deeper than 0.1 eV were 0.4 eV from measured ones on average, and anion vacancies' 0.2 eV."}}, "run_times": {"this_property": ["Our DFT code, r²SCAN DFPT permittivity and Born charges with their ground state (8 atoms, 80 k-points, further k-points of its own for the field's response): 18 s on 4 vCPUs (AMD EPYC).", "Our DFT code, RPA@r²SCAN dielectric matrix at one q-point with its ground state (8 atoms, 6 k-points, 1,130 empty bands, 150 eV screening cutoff): 18 s on 16 vCPUs (Intel Xeon).", "Our DFT code, DD-RSH-CAM single point (8 atoms, 48 k-points): 22 s on 16 vCPUs (Intel Xeon).", "Our DFT code, DD-RSH-CAM's screened stand-in single point with band energies (8 atoms, 48 k-points, bands at 1 k-point): 23 s on 16 vCPUs (Intel Xeon).", "Our DFT code, r²SCAN single point (8 atoms, 80 k-points): 7 s on 4 vCPUs (Intel Xeon).", "Our DFT code, HSE06 single point with band energies (8 atoms, 48 k-points, bands at 1 k-point): 15 s on 16 vCPUs (Intel Xeon).", "Our DFT code, r²SCAN single point with band energies (8 atoms, 162 k-points, bands at 4 k-points): 9 s on 4 vCPUs (Intel Xeon).", "Our DFT code, r²SCAN DFPT Γ-point phonons, permittivity and Born charges with their ground state (8 atoms, 80 k-points, further k-points of its own for the field's response): 12 s on 16 vCPUs (AMD EPYC).", "pydefect, finite-size charge corrections, 17 runs: 2 to 3 s each on 4 vCPUs, summing to 36 s.", "Its runs, timed or not, include those on the perfect crystal, and the semilocal search for the defect's structures."]}}